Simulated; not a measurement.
{"series": "Dopants on 1.56% of the Ga sites of α-Ga₂O₃ (6.5×10²⁰ cm⁻³)", "what_changes": "the dopant", "about": "These values are gathered from the members' own records, and the series may have further members that aren't given here. A pair of members is compared in the methods that have both. The methods disagree on it if two put it in opposite orders, each by more than any stated margin, and it's otherwise too close to tell if one is within that margin. Signs are counted likewise. A percentage is null where the mean size is within the margin. Agreement between methods doesn't show that they're right.", "quantities": [{"quantity": "free electrons for each dopant, with holes negative", "methods_and_checks": ["Plane-wave PAW calculations in VASP 6.6.1 (our patched build) of ordered supercells with the undoped lattice, on r²SCAN's structures (with rVV10 in a layered host), with no spin–orbit coupling. Our own script unfolds their bands onto the host's."], "agreement": {"margin": 0.15, "all methods": {"on_each_pair's_order": {"agree": 48, "disagree": 0, "too_close_to_tell": 43}}, "LAK against r²SCAN": {"on_each_pair's_order": {"agree": 48, "disagree": 0, "too_close_to_tell": 43}, "mean_difference": -0.0314, "mean_absolute_difference_as_percent_of_the_mean_size": 6.7}, "TASK against r²SCAN": {"on_each_pair's_order": {"agree": 45, "disagree": 0, "too_close_to_tell": 33}, "mean_difference": -0.0331, "mean_absolute_difference_as_percent_of_the_mean_size": 7.7}}}, {"quantity": "the gap between the cell's own filled and empty bands, at the undoped lattice, in eV", "methods_and_checks": ["Plane-wave PAW calculations in VASP 6.6.1 (our patched build) of ordered supercells with the undoped lattice, on r²SCAN's structures (with rVV10 in a layered host), with no spin–orbit coupling. Our own script unfolds their bands onto the host's. It's over the k-points that were run, and counts the dopant's own bands. It's negative where they overlap, and isn't given where the carriers are clearly free or a band is partly filled. "], "agreement": {"margin": 0.01, "all methods": {"on_each_pair's_order": {"agree": 15, "disagree": 0}}, "LAK against TASK": {"on_each_pair's_order": {"agree": 15, "disagree": 0}, "mean_difference": -0.565, "mean_absolute_difference_as_percent_of_the_mean_size": 24.4}, "r²SCAN against TASK": {"on_each_pair's_order": {"agree": 10, "disagree": 0}, "mean_difference": -0.894, "mean_absolute_difference_as_percent_of_the_mean_size": 33.2}}}, {"quantity": "the change in the gap between the host's band edges, at the undoped lattice, in eV", "methods_and_checks": ["Plane-wave PAW calculations in VASP 6.6.1 (our patched build) of ordered supercells with the undoped lattice, on r²SCAN's structures (with rVV10 in a layered host), with no spin–orbit coupling. Our own script unfolds their bands onto the host's. None of these functionals has the carriers' dynamical screening, which narrows a real doped crystal's gap, and only the hybrid has part of their exchange. The gap's narrowing by carriers missed our check: for Si in β-Ga₂O₃ and Zn in GaAs, HSE06 gave only about 12% of that inferred from measurements, and the meta-GGAs about 5%. For 11 isovalent dopants in tetrahedral hosts and In₂O₃, HSE06's change of gap, with the lattice free, always had the measured sign, and a median error of 0.02 eV, or 18% (15 to 34% in the meta-GGAs). It missed our check on the differences between one host's dopants. The array's shape matters. For 147 dopants in two shapes of cell, scaled to one concentration, r²SCAN's change of gap differed by a median of 0.012 eV (28% of it), and for one in ten by over 0.04 eV, or more than its own size. The edges are the host's own, at 0.45 of the way from Γ to X and at Γ, and each is the mean of any states that the dopant splits, at one k-point of the cell. Its own states, a split-off one or another valley may lie further into the gap."], "agreement": {"margin": 0.01, "all methods": {"on_each_pair's_order": {"agree": 60, "disagree": 0, "too_close_to_tell": 18}}, "LAK against TASK": {"on_each_pair's_order": {"agree": 60, "disagree": 0, "too_close_to_tell": 18}, "mean_difference": 0.00669, "mean_absolute_difference_as_percent_of_the_mean_size": 14.6}, "r²SCAN against TASK": {"on_each_pair's_order": {"agree": 56, "disagree": 0, "too_close_to_tell": 10}, "mean_difference": 0.00642, "mean_absolute_difference_as_percent_of_the_mean_size": 14.3}}}, {"quantity": "the change in the gap once the lattice is free, in eV", "methods_and_checks": ["Plane-wave PAW calculations in VASP 6.6.1 (our patched build) of ordered supercells with the undoped lattice, on r²SCAN's structures (with rVV10 in a layered host), with no spin–orbit coupling. Our own script unfolds their bands onto the host's. None of these functionals has the carriers' dynamical screening, which narrows a real doped crystal's gap, and only the hybrid has part of their exchange. The gap's narrowing by carriers missed our check: for Si in β-Ga₂O₃ and Zn in GaAs, HSE06 gave only about 12% of that inferred from measurements, and the meta-GGAs about 5%. For 11 isovalent dopants in tetrahedral hosts and In₂O₃, HSE06's change of gap, with the lattice free, always had the measured sign, and a median error of 0.02 eV, or 18% (15 to 34% in the meta-GGAs). It missed our check on the differences between one host's dopants. The array's shape matters. For 147 dopants in two shapes of cell, scaled to one concentration, r²SCAN's change of gap differed by a median of 0.012 eV (28% of it), and for one in ten by over 0.04 eV, or more than its own size. The edges are the host's own, at 0.45 of the way from Γ to X and at Γ, and each is the mean of any states that the dopant splits, at one k-point of the cell. Its own states, a split-off one or another valley may lie further into the gap. To that is added the undoped host's change of gap, in r²SCAN, under the strain that would free the doped cell."], "agreement": {"margin": 0.01, "all methods": {"on_each_pair's_order": {"agree": 67, "disagree": 0, "too_close_to_tell": 11}}, "LAK against TASK": {"on_each_pair's_order": {"agree": 67, "disagree": 0, "too_close_to_tell": 11}, "mean_difference": 0.007, "mean_absolute_difference_as_percent_of_the_mean_size": 14.3}, "r²SCAN against TASK": {"on_each_pair's_order": {"agree": 56, "disagree": 0, "too_close_to_tell": 10}, "mean_difference": 0.0065, "mean_absolute_difference_as_percent_of_the_mean_size": 12.5}}}, {"quantity": "the lattice's mean linear strain over the dopants' density, in Å³"}, {"quantity": "the scattering potential for electrons, in eV Å³", "methods_and_checks": ["Plane-wave PAW calculations in VASP 6.6.1 (our patched build) of ordered supercells with the undoped lattice, on r²SCAN's structures (with rVV10 in a layered host), with no spin–orbit coupling. Our own script unfolds their bands onto the host's. The array folds host states near the conduction edge onto each other, and the dopant's self-consistent potential mixes them. The scattering potential is the root-mean-square matrix element between those that first become nearly level, about 1.04 eV from the edge and 0.59 Å⁻¹ apart, times the cell's volume. Where a second band is nearly level at the same wavevector, the mean includes the element with it too, which may be zero by symmetry. In the Born approximation the rate of scattering between them goes as its square. It isn't a mobility, and says nothing of scattering between other states. It's left out where the dopant mixes them strongly with further levels. It hasn't been checked against measurements."], "agreement": {"margin": 10.0, "all methods": {"on_each_pair's_order": {"agree": 39, "disagree": 0, "too_close_to_tell": 38}}, "LAK against TASK": {"on_each_pair's_order": {"agree": 35, "disagree": 0, "too_close_to_tell": 31}, "mean_difference": -6.17, "mean_absolute_difference_as_percent_of_the_mean_size": 17.4}, "r²SCAN against TASK": {"on_each_pair's_order": {"agree": 32, "disagree": 0, "too_close_to_tell": 23}, "mean_difference": -7.36, "mean_absolute_difference_as_percent_of_the_mean_size": 16.4}}}, {"quantity": "the Fermi level's depth into the conduction band, in eV", "methods_and_checks": ["Plane-wave PAW calculations in VASP 6.6.1 (our patched build) of ordered supercells with the undoped lattice, on r²SCAN's structures (with rVV10 in a layered host), with no spin–orbit coupling. Our own script unfolds their bands onto the host's. The rise of the absorption edge, or of the Fermi level over the valence edge, missed our check: for 10 donors in oxides and GaN, HSE06's was always above the measured one, by a median of 0.24 eV, or 82%, and the meta-GGAs' by 0.23 to 0.29 eV. It had the right order in 39 of the 41 pairs of one lab's samples that differ by over 0.05 eV. Between two shapes of cell, for 120 donors and acceptors in r²SCAN, the dopant's effect on the Fermi level differed by a median of 0.006 eV (2% of its depth), and for one in ten by over 0.04 eV (9%). Its effect on the mass differed by under 4% of the mass for nine in ten."], "agreement": {"margin": 0.03, "all methods": {"on_each_pair's_order": {"agree": 12, "disagree": 0, "too_close_to_tell": 16}}, "LAK against r²SCAN": {"on_each_pair's_order": {"agree": 12, "disagree": 0, "too_close_to_tell": 16}, "mean_difference": -0.0648, "mean_absolute_difference_as_percent_of_the_mean_size": 8.6}, "TASK against r²SCAN": {"on_each_pair's_order": {"agree": 5, "disagree": 0, "too_close_to_tell": 10}, "mean_difference": -0.0707, "mean_absolute_difference_as_percent_of_the_mean_size": 8.9}}}, {"quantity": "the electrons' optical mass, in free electron masses", "methods_and_checks": ["Plane-wave PAW calculations in VASP 6.6.1 (our patched build) of ordered supercells with the undoped lattice, on r²SCAN's structures (with rVV10 in a layered host), with no spin–orbit coupling. Our own script unfolds their bands onto the host's. The masses missed our check against measured plasma energies: for 10 pairs of host and dopant, HSE06's median error was 32%, and the meta-GGAs' 19 to 34%. In HSE06, Mo in In₂O₃ got no mass, and counts as a miss. P in Ge was within 1%, Sn in In₂O₃ about 10% too light, C in GaAs 45% too heavy, and Nb in SrTiO₃ 65% too light. Two labs' masses for Al in ZnO themselves differ by a factor of 1.8. Between two shapes of cell, for 120 donors and acceptors in r²SCAN, the dopant's effect on the Fermi level differed by a median of 0.006 eV (2% of its depth), and for one in ten by over 0.04 eV (9%). Its effect on the mass differed by under 4% of the mass for nine in ten."], "agreement": {"margin": 0.03, "all methods": {"on_each_pair's_order": {"agree": 0, "disagree": 0, "too_close_to_tell": 15}}, "LAK against r²SCAN": {"on_each_pair's_order": {"agree": 0, "disagree": 0, "too_close_to_tell": 15}, "mean_difference": 0.00283, "mean_absolute_difference_as_percent_of_the_mean_size": 0.8}, "TASK against r²SCAN": {"on_each_pair's_order": {"agree": 0, "disagree": 0, "too_close_to_tell": 10}, "mean_difference": 0.016, "mean_absolute_difference_as_percent_of_the_mean_size": 4.3}}}, {"quantity": "the electrons' optical mass over that of the undoped host's rigid bands with as many, less one, in %", "methods_and_checks": ["Plane-wave PAW calculations in VASP 6.6.1 (our patched build) of ordered supercells with the undoped lattice, on r²SCAN's structures (with rVV10 in a layered host), with no spin–orbit coupling. Our own script unfolds their bands onto the host's. Between two shapes of cell, for 120 donors and acceptors in r²SCAN, the dopant's effect on the Fermi level differed by a median of 0.006 eV (2% of its depth), and for one in ten by over 0.04 eV (9%). Its effect on the mass differed by under 4% of the mass for nine in ten."], "agreement": {"margin": 8.0, "all methods": {"on_each_pair's_order": {"agree": 0, "disagree": 0, "too_close_to_tell": 15}}, "LAK against r²SCAN": {"on_each_pair's_order": {"agree": 0, "disagree": 0, "too_close_to_tell": 15}, "mean_difference": 0.167, "mean_absolute_difference_as_percent_of_the_mean_size": null}, "TASK against r²SCAN": {"on_each_pair's_order": {"agree": 0, "disagree": 0, "too_close_to_tell": 10}, "mean_difference": 0.6, "mean_absolute_difference_as_percent_of_the_mean_size": null}}}]}